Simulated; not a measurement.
{"formula": "CuAlS2", "space_group": "P-4m2", "property": "point defect", "of": {"defect": "Gd on Cu's site"}, "method": {"name": "r²SCAN supercell at one k-point, searched from several starting structures in PBEsol, relaxed in VASP, given its energies by single points in our DFT code, corrected for its size, and set against HSE06's band edges, with the 4f electrons of Gd held in the core, as many as Gd³⁺ has, but only in VASP", "program": "VASP 6.6.1 for the supercells' structures, with our DFT code for their energies, our DFT code for the band edges and the permittivity, and pydefect 0.10.1 for the correction", "known_error": "This sort of defect wasn't checked systematically, but donors' levels deeper than 0.1 eV were 0.4 eV from measured ones on average, and anion vacancies' 0.6 eV; any level at which the 4f shell of Gd gains or loses an electron is missing, and so is any charge that needs one; formation energies were 0.5 eV off for Schottky and Frenkel pairs, nearly all in halides, and a like calculation of neutral oxygen vacancies was 0.8 eV off. All those tests but the oxygen vacancies' had VASP's energies for the supercells, and not our DFT code's. The cells weren't relaxed again in our DFT code, which would usually change the energies only slightly. A capture's relaxation and emission peak are more sensitive to that."}, "notes": ["Charges from +2 to −4 were calculated, in a supercell of 48 atoms whose images lie 9.9 Å apart. There, at one mean-value k-point, away from Γ, VASP relaxed 28 defect structures with PBEsol, and then, with r²SCAN, the best at each charge that the defect held. A relaxation stops, often at its first step in the second functional, once it is predicted to gain under 4 meV more in the first or 8 meV in the second, and that gain is counted. One that runs out of steps may have up to 50 meV left. The size correction (after Kumagai and Oba) uses a static permittivity of 7.7 to 8.2 by axis.", "The remaining notes are on the crystal's structure and ground state.", "r²SCAN puts Cu's and Ag's filled d levels too high, so such a compound's gap is typically 0.6 to 1.1 eV too narrow, and can close."], "caution": "Some of these results are doubtful; see the notes after them.", "values": {"host_band_gap_eV": 2.76, "stable_charges": [2, 0, -1, -2], "transition_levels": [{"charges": "+2/0", "above_valence_band_eV": 1.64, "below_conduction_band_eV": 1.11}, {"charges": "0/-1", "above_valence_band_eV": 2.59, "below_conduction_band_eV": 0.17}, {"charges": "-1/-2", "above_valence_band_eV": 2.64, "below_conduction_band_eV": 0.11}], "formation_energy_with_fermi_level_at_valence_band_top_eV": {"+2": 0.77, "+1": 2.53, "0": 4.05, "-1": 6.64, "-2": 9.28, "-3": 12.69}, "formation_energy_with_fermi_level_in_mid_gap_eV": 3.52, "growth_for_these_energies": {"favours_the_defect": "most", "chemical_potentials_from_elements_at_0_K_eV": {"Gd": -3.94, "Cu": 0.0}, "in_equilibrium_with": ["elemental Cu", "solid CuAl₅S₈ from the Materials Project", "solid Gd₃AlS₆ (structure by analogy)"]}, "unpaired_electrons_outside_4f_shells": {"+2": 0, "0": 0, "-1": 1, "-2": 0}, "capture_of_a_carrier": {"charge_before": 0, "captures": "hole", "zero_phonon_line_eV": 1.52, "relaxation_energy_eV": null, "mean_phonon_energy_meV": null, "huang_rhys_factor": null, "classical_barrier_to_nonradiative_capture_eV": null, "emission_peak_if_radiative_eV": null, "emission_width_at_300_K_eV": null}}, "structure": {"cell": {"a": 3.709, "c": 5.326}, "sites": [["Cu", "1a", 0, 0, 0], ["Al", "1c", 0.5, 0.5, 0.5], ["S", "2g", 0, 0.5, 0.2529]], "relaxed_in": "r²SCAN", "starting_structure": "a calculated one from the Open Quantum Materials Database"}, "ground_state": {"method": "r²SCAN", "program": "our DFT code", "energy_above_hull_meV_per_atom": 13, "magnetic_order": "none"}, "notes_on_the_results": {"notes": ["Aligned by the mean electrostatic potential, HSE06's valence-band top lies 0.79 eV below r²SCAN's, and its conduction-band bottom level with r²SCAN's, whose gap is 1.97 eV with the supercell's settings. Unless it is said below, a deep level stays put while those edges move, so its depth changes by that edge's shift.", "The formation energies and levels are from single points in our DFT code with r²SCAN, at the same k-point, on the structures that VASP relaxed: the perfect cell's and the defect's at charges of +2, +1, 0, −1, −2, −3 and −4. The elements' energies are our DFT code's too, as the chemical potentials are. The structures, the spins, the orbitals that decide which states count and the relaxation that follows a capture are VASP's. So are r²SCAN's own gap and band edges above. In our DFT code, Gd's seven 4f electrons are in the valence, with their spins parallel to any others.", "The level (+2/0) takes more than one electron at once (negative U), and there the charge +1 lies 0.12 eV higher.", "At a charge of +2, it has 4 S at 2.58 Å, where Cu had 4 S at 2.29 Å. At a charge of 0, it has 4 S at 2.55 to 2.68 Å and 1 Cu at 2.74 Å, where Cu had 4 S at 2.29 Å, and lies 0.3 Å off the site, and one Cu atom has moved 1.3 Å towards the defect's site. At a charge of −1, with one unpaired electron and 36% of the atoms' spin on one Gd, it has 4 S at 2.55 to 2.68 Å and 1 Cu at 2.79 Å, where Cu had 4 S at 2.29 Å, and lies 0.3 Å off the site, and one Cu atom has moved 1.2 Å towards the defect's site. At a charge of −2, it has 4 S at 2.57 to 2.70 Å and 1 Cu at 2.84 Å, where Cu had 4 S at 2.29 Å, and lies 0.3 Å off the site, and one Cu atom has moved 1.2 Å towards the defect's site.", "At a charge of 0 the defect can capture a hole from the valence-band top, which frees 1.52 eV. The energy that the atoms then give to phonons is uncertain, since before they move the captured carrier may lie partly in a band, so it isn't given, and nor is what follows from it. Any error in HSE06's gap passes into these energies. This capture is at the level (+1/0), 1.52 eV above the valence-band top and 1.23 eV below the conduction-band bottom. That isn't among the levels above, since the state at a charge of +1 misses being stable by 0.12 eV where it comes nearest. In that state, with one unpaired electron and 45% of the atoms' spin on one Gd, it has 4 S at 2.57 to 2.69 Å, where Cu had 4 S at 2.29 Å, and lies 0.3 Å off the site. Transitions within Gd's own d or f shells weren't calculated.", "In VASP the 4f electrons of Gd are held in the core, so any band edge, level or trapping that they would bring is left out. That near the conduction-band bottom, and at so high a charge, (−1/−2) may not lie in the gap at all, given the error of the correction for the cell's size.", "The charge −1 is stable by only 0.03 eV, which is within this method's error, so it may not be stable at all. Only the nearest neighbours are listed, so longer bonds may be left out. HSE06 often makes so wide a gap too narrow, by a few tenths of an eV or, in the widest, by over 2 eV, so levels may lie further from one edge or both than is given, and one just inside the true gap may be missed. The edges' error also passes into the formation energies of charged states, and of those with a shallow or localised carrier.", "At one or more charges, the potentials at the distant atoms, on which the correction for the supercell's size is aligned, disagree among themselves. So that correction is unusually uncertain there, and the values that it's likeliest to spoil aren't given.", "The remaining notes are on the crystal's structure and ground state.", "The crystal lies 13 meV per atom above another structure of this formula, a measured one (COD 9009930) in space group I-42d."]}, "run_times": {"this_property": ["Our DFT code, r²SCAN single point (4 atoms, 108 k-points): 5 s on 4 vCPUs (AMD EPYC).", "Our DFT code, HSE06 single point with band energies (4 atoms, 108 k-points, bands at 1 k-point): 11 s on 16 vCPUs (AMD EPYC).", "Our DFT code, r²SCAN single point with band energies (4 atoms, 256 k-points, bands at 4 k-points): 6 s on 4 vCPUs (AMD EPYC).", "Our DFT code, r²SCAN DFPT Γ-point phonons, permittivity and Born charges with their ground state (4 atoms, 192 k-points, further k-points of its own for the field's response): 41 s on 4 vCPUs (AMD EPYC).", "pydefect, finite-size charge corrections, 32 runs: 2 to 3 s each on 4 vCPUs, summing to 66 s.", "Our DFT code, r²SCAN single point, 8 runs (48 atoms, 1 k-point): from 13 s to 31 s (spin-polarised, charged cell) on 4 vCPUs (Intel Xeon), summing to 3.7 min.", "Its runs, timed or not, include those on the perfect crystal, and any on an element, but not those behind its hull of competing phases."]}}